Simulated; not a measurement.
{"formula": "Hf3PdPt2Zn2Al", "space_group": "Amm2", "property": "optical response and colour of a metal", "method": {"name": "r²SCAN", "program": "dft", "known_error": "In our tests on 21 metals, its reflectance near 633 nm missed the measured one by 4 percentage points in the median, but by 19 to 28 in copper, TiN and AuAl₂, and in an earlier test by 38 in VN."}, "notes": ["The spectrum is that of independent particles, without local fields or spin–orbit coupling. The free electrons' damping isn't calculated, but taken as 0.1 eV. The transitions between bands are smeared by 0.1 eV, and their lifetimes, which would smooth peaks and dips, are left out.", "A reflectance is a flat surface's at normal incidence, and the colour is that of its mirror reflection in daylight. They and ε are means over polarisations. The film is free-standing and has that mean ε, and the sunlight is AM1.5G. The sphere is far smaller than the wavelength, and a value for a range is a mean over photon energy.", "The lowest plasmon is taken as the first energy at which ε₁ rises through zero with an ε₂ under 2, or under 5 if that zero is sharp. The strongest peak of energy loss can lie far higher. Over 8 eV ε₁ often grazes zero, so the plasmon can be many eV wide, and another zero could have counted. Its energy hasn't been tested against measurement."], "values": {"unscreened_plasma_energy_of_free_electrons_eV": 3.88, "least_unscreened_plasma_energy_over_polarisations_eV": 2.14, "polarisation_of_plasmon_and_onset": "along a", "lowest_plasmon_eV": 15.26, "interband_onset_eV": null, "reflectance_percent": {"450 nm": 55, "550 nm": 56, "633 nm": 54, "650 nm": 53}, "permittivity_at_633_nm": {"ε1": 9.4, "ε2": 26}, "interband_ε2": {"0.5 eV": 52, "0.75 eV": 38, "1 eV": 21, "1.25 eV": 16, "1.5 eV": 18, "2 eV": 26, "3 eV": 13, "5 eV": 10}, "colour_CIELAB": {"L*": 80, "a*": -3, "b*": 2, "C*": 3}, "sunlight_absorbed_by_an_opaque_piece_percent": 45, "daylight_through_a_10_nm_film_percent": 17, "width_of_hyperbolic_range_eV": 0.0, "absorption_of_a_small_sphere_in_water_um2_per_um3": {"400 to 700 nm": 14, "700 to 1350 nm": 5.8}, "mean_interband_ε2_from_800_to_2500_nm": 26}, "structure": {"cell": {"a": 3.451, "b": 12.508, "c": 7.123}, "sites": [["Hf", "2a", 0, 0, 0], ["Hf", "4d", 0, 0.2045, 0.407], ["Pd", "2a", 0, 0, 0.6007], ["Pt", "4e", 0.5, 0.1632, 0.1098], ["Zn", "4e", 0.5, 0.1341, 0.7358], ["Al", "2b", 0.5, 0, 0.3475]], "relaxed_in": "r²SCAN", "starting_structure": "a calculated one from the Open Quantum Materials Database"}, "ground_state": {"method": "r²SCAN", "program": "dft", "energy_above_hull_meV_per_atom": 0, "magnetic_order": "none"}, "notes_on_the_results": {"notes": ["The free electrons' plasma energy is 3.88 eV (5.8 along a, 2.6 along b and 2.1 along c). The plasmon is given for light polarised along a, where the crystal conducts best. That polarisation's ε₁ first rises through zero at 1.48 eV, but with an ε₂ of 13 that is too damped to count as a plasmon. The lowest zero that is sharp, or has little loss, is the plasmon at 15.26 eV.", "Up to 8 eV, the mean ε₂ of the transitions between bands has local peaks of 27 at 2.1 eV and 11 at 5.3 eV. For light polarised along a, the ε₂ of the transitions between bands is already over 1 at 0.3 eV, the lowest energy that is looked at, so no onset is given. A clear window, in which it stays under 1 just above the plasmon, is looked for only where the plasmon lies under 5 eV.", "At 633 nm, depending on the polarisation, it reflects 50% along a, 55% along b and 56% along c, a contrast of 6 points.", "The absorption of a small sphere of it in water has no strong, clear peak between 0.5 and 5 eV, but rises to 41 μm² per μm³ by 5 eV. The sphere's plasmon needs ε₁ near −3.5 and a small ε₂.", "From 3.04 eV to 4.27 eV, ε₁ is negative for one polarisation and positive for another, and that is the widest of several such stretches. But to count as hyperbolic it has to be larger in size than ε₂ in both, and no such range is 0.05 eV wide. Within that stretch it comes nearest at 3.22 eV, where ε is 2.3 + 10i along a, −2.7 + 12i along b and −2.2 + 12i along c."]}, "run_times": {"this_property": ["r²SCAN single point with independent-particle optics (9 atoms, 396 k-points, 198-point k-mesh for the optics, 158 bands, k·p interpolation between the k-points): 2.1 min on 4 vCPUs (AMD EPYC)."]}}